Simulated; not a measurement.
{"formula": "InP3O9", "space_group": "Cc", "property": "electric field gradients and quadrupole couplings", "method": {"name": "r²SCAN", "program": "dft", "known_error": "In our tests on 74 crystals, 83 quadrupole couplings of various elements lay typically 10% from the measured ones, and within 25% four times in five, though small ones can be far off."}, "notes": ["The gradients are for atoms at rest. Vzz is the tensor's principal value of largest size. A coupling is the size of eQVzz/h, for the isotope's tabulated quadrupole moment Q (Stone, IAEA, INDC(NDS)-0833, 2021). A site's number counts its element's sites in the structure's order.", "Spin–orbit coupling is left out, which can move the gradients at and beside In. In our tests it moved some heavy elements' by next to nothing, and Bi's in Bi₂Se₃ by over half.", "The remaining notes are on the crystal's structure and ground state.", "The gap in r²SCAN is typically 20 to 30% too narrow, by our tests."], "structure": {"cell": {"a": 13.615, "b": 6.611, "c": 9.704, "beta": 127.56}, "sites": [["In", "4a", 0, 0.2353, 0], ["P", "4a", 0.1448, 0.1044, 0.8289], ["P", "4a", 0.2438, 0.4291, 0.7293], ["P", "4a", 0.355, 0.0834, 0.671], ["O", "4a", 0.0368, 0.1196, 0.8311], ["O", "4a", 0.136, 0.048, 0.2088], ["O", "4a", 0.1606, 0.4168, 0.0973], ["O", "4a", 0.1684, 0.3209, 0.7847], ["O", "4a", 0.26, 0.26, 0.6267], ["O", "4a", 0.2701, 0.0731, 0.0189], ["O", "4a", 0.366, 0.4943, 0.8903], ["O", "4a", 0.397, 0.0142, 0.3372], ["O", "4a", 0.4524, 0.1619, 0.6599]], "relaxed_in": "r²SCAN", "starting_structure": "a calculated one from the Materials Project"}, "values": {"sites": {"In": {"Vzz_1e21_V_per_m2": 2.68, "asymmetry": 0.13, "Vzz_axis": "at 67° to its shortest bond (to O)", "isotope": "115In", "quadrupole_coupling_size_MHz": 50.1, "highest_NQR_line_MHz": 8.34}, "P1": {"Vzz_1e21_V_per_m2": -6.65, "asymmetry": 0.56}, "P2": {"Vzz_1e21_V_per_m2": -6.78, "asymmetry": 0.77}, "P3": {"Vzz_1e21_V_per_m2": -6.79, "asymmetry": 0.58}, "O1": {"Vzz_1e21_V_per_m2": 9.84, "asymmetry": 0.16, "isotope": "17O", "quadrupole_coupling_size_MHz": 6.09, "highest_NQR_line_MHz": 1.82}, "O2": {"Vzz_1e21_V_per_m2": 9.77, "asymmetry": 0.13, "isotope": "17O", "quadrupole_coupling_size_MHz": 6.05, "highest_NQR_line_MHz": 1.81}, "O3": {"Vzz_1e21_V_per_m2": 9.95, "asymmetry": 0.31, "isotope": "17O", "quadrupole_coupling_size_MHz": 6.16, "highest_NQR_line_MHz": 1.81}, "O4": {"Vzz_1e21_V_per_m2": 14.4, "asymmetry": 0.32, "isotope": "17O", "quadrupole_coupling_size_MHz": 8.92, "highest_NQR_line_MHz": 2.62}, "O5": {"Vzz_1e21_V_per_m2": 14.3, "asymmetry": 0.34, "isotope": "17O", "quadrupole_coupling_size_MHz": 8.84, "highest_NQR_line_MHz": 2.6}, "O6": {"Vzz_1e21_V_per_m2": 15.0, "asymmetry": 0.3, "isotope": "17O", "quadrupole_coupling_size_MHz": 9.27, "highest_NQR_line_MHz": 2.73}, "O7": {"Vzz_1e21_V_per_m2": 10.2, "asymmetry": 0.19, "isotope": "17O", "quadrupole_coupling_size_MHz": 6.32, "highest_NQR_line_MHz": 1.88}, "O8": {"Vzz_1e21_V_per_m2": 10.4, "asymmetry": 0.36, "isotope": "17O", "quadrupole_coupling_size_MHz": 6.41, "highest_NQR_line_MHz": 1.88}, "O9": {"Vzz_1e21_V_per_m2": 10.6, "asymmetry": 0.12, "isotope": "17O", "quadrupole_coupling_size_MHz": 6.54, "highest_NQR_line_MHz": 1.96}}}, "ground_state": {"method": "r²SCAN", "program": "dft", "energy_above_hull_meV_per_atom": 0, "magnetic_order": "none"}, "notes_on_the_results": {"notes": ["By Löwdin's projections, In's p orbital along the axis of Vzz holds 0.35 electrons, and the two across it 0.36 each on average. These counts move charge from anions to cations, so they compare only between sites with like neighbours, and to about 0.03 electron. So small an imbalance says little about the gradient."]}, "run_times": {"this_property": ["r²SCAN single point with electric field gradients (26 atoms, 120 k-points): 14 s on 16 vCPUs (AMD EPYC).", "r²SCAN single point (26 atoms, 120 k-points): 24 s on 16 vCPUs (Intel Xeon).", "Together these used 10 vCPU-minutes."]}}